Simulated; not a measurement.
{"formula": "Ba2InO3F", "space_group": "P4/nmm", "property": "electronic permittivity and Born charges", "method": {"name": "HSE06 perturbation theory, with the ions held, on the structure from r²SCAN", "program": "dft", "known_error": "In our tests of HSE06 on 19 crystals without moments, the electronic permittivity was typically 2% from the measured one, and at worst 35% too low."}, "notes": ["The indices and the reflectance, at normal incidence, hold well below the gap and above the vibrations, and the polarisability is by Clausius and Mossotti's relation. A single permittivity is a mean over directions, and the single index and the reflectance follow from the mean electronic permittivity. The principal indices are listed lowest first, and the birefringence is their spread.", "Tensors have x along a and y in the plane of a and b, and a Born tensor is that of the atom at its site's listed position, with a row for each direction of the field. An element's sites are numbered in the structure's order.", "The structure's stability wasn't tested in HSE06.", "The remaining notes are on the crystal's structure and ground state.", "The gap in r²SCAN is typically 20 to 30% too narrow, by our tests."], "values": {"electronic_permittivity": 3.43, "refractive_index": 1.85, "principal_refractive_indices": [1.824, 1.865, 1.865], "birefringence": 0.041, "reflectance_below_the_gap": 0.089, "electronic_polarisability_Å3_per_formula_unit": 13.0, "electronic_permittivity_tensor": [[3.48, 0, 0], [0, 3.48, 0], [0, 0, 3.33]], "born_charges_e": [{"site": "Ba1", "mean": 2.52, "tensor": [[2.5, 0, 0], [0, 2.5, 0], [0, 0, 2.56]]}, {"site": "Ba2", "mean": 2.72, "tensor": [[2.5, 0, 0], [0, 2.5, 0], [0, 0, 3.14]]}, {"site": "In", "mean": 3.13, "tensor": [[3.48, 0, 0], [0, 3.48, 0], [0, 0, 2.43]]}, {"site": "O1", "mean": -2.25, "tensor": [[-2.12, 0, 0], [0, -2.12, 0], [0, 0, -2.52]]}, {"site": "O2", "mean": -2.3, "tensor": [[-2.29, 0, 0], [0, -2.84, 0], [0, 0, -1.79]]}, {"site": "F", "mean": -1.5, "tensor": [[-1.23, 0, 0], [0, -1.23, 0], [0, 0, -2.04]]}]}, "structure": {"origin_choice": 2, "cell": {"a": 4.178, "c": 13.922}, "sites": [["Ba", "2c", 0.25, 0.25, 0.1021], ["Ba", "2c", 0.25, 0.25, 0.3801], ["In", "2c", 0.25, 0.25, 0.7664], ["O", "2c", 0.25, 0.25, 0.918], ["O", "4f", 0.75, 0.25, 0.259], ["F", "2c", 0.25, 0.25, 0.5743]], "relaxed_in": "r²SCAN", "starting_structure": "a calculated one from the Materials Project"}, "ground_state": {"method": "r²SCAN", "program": "dft", "energy_above_hull_meV_per_atom": 0, "magnetic_order": "none"}, "run_times": {"this_property": ["HSE06 single point (14 atoms, 16 k-points): 15 s on 16 vCPUs (AMD EPYC).", "HSE06 DFPT permittivity and Born charges with their ground state, 2 runs (14 atoms): 2.8 min (16 k-points) and 4.6 min (36 k-points) on 16 vCPUs.", "Together these used 2.0 vCPU-hours."]}}